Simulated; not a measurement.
{"film": "amorphous In–Ga–Zn oxide (In:Ga:Zn = 1:1:4)", "defect": "a proton", "series": "Protons in whole cells of amorphous In–Ga–Zn oxides, from film to film", "method": "Plane-wave PAW DFT in our DFT code, at the one k-point (¼, ¼, ¼) and at the film's own fixed lattice. r²SCAN found the structures, with the middle of a smooth cutoff at 330 eV in the searches and then at 540 eV. HSE06, DD-PBE0 and HISS are single points at those structures, at 510 eV. DD-PBE0 has 1/ε∞ = 0.272 of exact exchange, by the film's calculated ε∞, and HISS is a double range-separated hybrid. An even number of electrons was relaxed without spin, and then tested for a lower magnetic state in r²SCAN, but not in the hybrids. \"HSE06, relaxed\" has each structure converged again in HSE06. The search alone was at the k-point (½, ½, ½). A site is named by the metals about its O in the perfect film. The proton was relaxed from three starts on every O, and from more on the lower ones, with no anneal of the film. The hydride was relaxed in holes throughout the cell, and again about the lowest. A minimum or a hop wasn't kept if its atoms that move over 0.5 Å are 20 or more, and form a chain across the cell, and so join their own images. A glass can relax for good when it's disturbed. So at low or limiting minima the defect was undone and the film relaxed, and any gain of over 0.05 eV was added back there, and at each minimum that is nearer to that film than to the first. That test can miss a gain, so a low site may still owe some of its depth to one. It can also find a gain that a form hadn't taken, which puts that form too high. At −1, H was also searched throughout the cell as a hydroxyl beside two electrons that metals trap, mostly by drawing two metals together as the O between them made way. That search was at (¼, ¼, ¼), and passed over any form whose undoing left the glass itself lower. Each such form has its own correction for images. It had no hops, so how fast it arises is unknown. Hops between those minima were then tried in rounds, the likeliest to carry the flow first, by nudged elastic bands or from guessed saddles, and each saddle was converged and relaxed down both sides. It gets the lesser of their gains, and lies no lower than either. A converged elastic band also joins its own ends, at its top, and a low one that failed to was run longer, with twice the images. A band can step over a narrow saddle or a gain, or pass through a minimum or a hop that spans the cell, and so may join its ends too low. The search paired only minima whose O lie within 3.5 Å in the perfect film, and tried at most two hops between two O. But the film can shift two O together, so a last stage also allowed pairs whose O lie further apart, and any hop that was guessed to be low. It tried those that were likely to lower the way across, in up to six rounds. The long-range barrier is the top of the lowest way that was found from a site to its own periodic image, over the cell's lowest site, without the zero-point energy. The diffusivity D is that of one defect in equilibrium on the whole periodic network, as the mean of three axes. The search aims at the lowest way in any direction, so D is often that of one channel, which repeats from cell to cell. Rates are from harmonic transition-state theory with quantum modes and no thermal expansion, times Skodje and Truhlar's tunnelling factor for a parabolic barrier. A prefactor is one saddle's rate divided by exp(−barrier/kT), so it includes the zero-point energy, which the barrier leaves out. Every method's rate has r²SCAN's prefactor, in which any other mode within 15 cm⁻¹ of zero counts as 15. The modes are the whole cell's, at the search's settings. A site's share of the time includes its vibrations' free energy, and a rate from the lowest site counts only for that site's share. Only the sites and saddles that matter most were converged at 540 eV, and have their own hybrids and modes. The rest keep the search's energies, moved as those moved on average, though a hybrid can reorder them by a few tenths of an eV. A linear fit of ours, of the hybrids' energies to interatomic distances, then picked any further minima of charge +1 that a hybrid might put under the lowest, and up to three of those were converged too. One was passed over if it lay in another relaxed film, or if its own or a neighbour's undoing showed a gain in r²SCAN, or by that fit one of over half its depth in a hybrid. No value is the fit's. It also picked saddles to converge, where their assumed heights made a hybrid's way across seem too low or too high. A step's free energy is never taken as lower than that of either end. Where unconverged minima more than halved D in that way, the weightiest were converged too. A missed hop would make D too low, and a missed deeper site too high. A real film also has rarer and deeper sites than one cell, and other defects that trap, so fewer defects should move more slowly there. A formation energy has the Fermi level at the same method's conduction edge, with the atoms at rest, counts O from ½O₂ and H from ½H₂, and has Kumagai and Oba's correction for a charge's images, as the mean over the cell's converged structures at that charge. The level is the Fermi level at which the lowest forms that were found at the two charges tie, wherever they lie in the cell. It's counted from that edge, so one in the gap is negative. D at the edge is for the Fermi level at the conduction edge, if the proton freely becomes the cell's lowest hydride or, where that was searched, its lowest hydroxyl beside two trapped electrons, which are assumed not to move. It counts H's own three modes in each. A hydride can in fact hop, which may raise it by several decades where the (+1/−1) level is in the gap, while a lower form at −1 would lower it. In, Ga and Zn count as bonded to O within 2.65, 2.35 and 2.5 Å, and to H within 2.45, 2.2 and 2.25. A bond to O is broken or made if it passes that by 0.15 Å on both sides.", "film's_making": "The film is modelled by 6 cubic, periodic and stoichiometric cells of 156 atoms, with no surface and no hydrogen of their own. A learned potential cooled each from a melt, at 10 K/ps from 1,900 to 700 K, at no pressure. 2 more of this film's cells were dropped for beginning to crystallise. r²SCAN relaxed the cells to zero pressure, though a cube keeps a shear stress of about 1 GPa, and aged them: it put a vacancy (neutral, and +2) or a proton at each O, or a hydride beside each metal atom, relaxed, undid that and relaxed again, and kept any form that was over 0.04 eV lower with no O–O or metal–metal bond. A wider search can still find lower ones. A sputtered or ALD film isn't made so, and its structure may differ.", "known_errors": "In six cells of different compositions, r²SCAN's search went on with more starts at every O and about 70% more hops, but within its limits on which minima it pairs. That moved the barrier by at most 0.04 eV (3%), and D at 300 °C by at most 0.4 of a decade. An anneal by a learned potential, of 32 ps at up to 900 K, then led to a deeper site in two, by 0.12 and 0.18 eV (9 and 15% of the barrier, and about a decade in D), or in all six, by up to 0.5, if changes that span the cell count. In 14 cells the lowest site and the two weightiest saddles were converged again in a cell eight times as large, in r²SCAN at the lower cutoff and with no new search. The heights of 27 saddles moved by 0.12 eV (root mean square; 9% of the mean barrier), and by up to 0.3, while 1 didn't converge. None of those cells was of lowered density. Some of a site's depth in a hybrid may be a gain of the film's that r²SCAN lacks. The remaining tests were of single hops in such films. At the full cutoff and with opposite finite differences, 12 hops' r²SCAN prefactors moved by 0.08 of a decade (root mean square; 20%), but the harmonic approximation itself wasn't tested. At the same structures, 31 r²SCAN barriers differed in VASP by 0.05 eV (root mean square; 6%). Against the RPA at the same structures, 36 barriers of defects with H were on average 12% lower in r²SCAN, and 7 to 8% in HSE06 and DD-PBE0, while HISS's scattered by 12%. For 24 of bare vacancies, the root mean square difference was 5% in HSE06 and DD-PBE0, 10% in r²SCAN and 14% in HISS.", "lab_check": "For H⁺ in crystalline In₂O₃, HSE06's diffusivity at 450 °C was 6 times the measured one, within our bar of 30 times, but its activation energy was 44% (0.21 eV) too high, which misses our bar of 25%. In amorphous InGaZnO₄, HSE06's diffusivity (a geometric mean of eight cells) was off from four measured ones by a factor of 12 (from the logarithms' root mean square), within the bar of 30, being about 12 times too low at 100 °C and 19 times too high at 400. Its activation energy was 54% (0.44 eV) over the slope through those four, which misses the bar of 25%, and the other methods' were 46 to 68% over. The search was widened after the first comparison, in which HSE06 had a factor of 14 and 61%. The four are from one study, by way of a later paper's figure, of films rich in H whose ratio we took to be 1:1:1, and don't lie on one line: deuterium's slope up to 200 °C is 0.89 eV, and H's from 300 °C is 1.29. In crystalline ZnO, where we set no bar as measured slopes disagree, HSE06's diffusivity at 300 °C was about 85 times two measured ones, which traps may lower. Models of films' anneals and transistors' drift that were built on like calculations have missed their tests against measurements.", "cell": {"name": "cell 1", "atoms": "In12 Ga12 Zn48 O84", "side_Å": 12.49, "film's_density_g/cm³": 5.7, "defects_per_cm³": "5e+20"}, "search": "384 relaxations and 380 tried hops (20 of them in the last stage) gave 330 minima and 328 saddles that were kept. Of those, 5 sites and 16 tops were converged at 540 eV and kept, which in r²SCAN at 300 °C have 98% of the defect's time and 42% of the resistance. The main ones are given.", "lowest_sites": [{"site": "O 115 (InZn3)", "hydrogen": [{"nearest_O_Å": 0.978, "next_O_Å": 1.78, "between_those_O_Å": 2.73, "nearest_O's_metals": "Zn at 2.01 Å (4 O), In at 2.19 Å (6 O), Zn at 2.27 Å (5 O)", "Bader_charge_e": 0.6}], "film's_change": {"furthest_move": "Zn by 0.67 Å", "move_over_0.5_Å": "1 Zn and 1 O", "bonds_broken": "1 Zn–O", "bonds_made": "1 In–O and 1 Zn–O"}, "over_the_lowest_eV": {"r²SCAN": 0.0, "HSE06": 0.0, "DD-PBE0": 0.0, "HISS": 0.0, "HSE06, relaxed": 0.0}, "share_of_the_defect's_time_in_r²SCAN": {"100 °C": "10%", "400 °C": "9%"}}, {"site": "O 124 (In2Ga)", "hydrogen": [{"nearest_O_Å": 1.004, "next_O_Å": 1.62, "between_those_O_Å": 2.63, "nearest_O's_metals": "Ga at 1.85 Å (4 O), In at 2.20 Å (6 O)", "Bader_charge_e": 0.63}], "film's_change": {"furthest_move": "In by 1.45 Å", "move_over_0.5_Å": "1 In, 1 Zn and 1 O", "bonds_broken": "3 In–O", "bonds_made": "2 In–O and 1 Zn–O"}, "over_the_lowest_eV": {"r²SCAN": 0.03, "HSE06": 0.08, "DD-PBE0": 0.1, "HISS": 0.21, "HSE06, relaxed": 0.07}, "share_of_the_defect's_time_in_r²SCAN": {"100 °C": "89%", "400 °C": "79%"}}], "lowest_way_across_in_r²SCAN": {"steps": 23, "sites": "O 116 (In3Zn), O 136 (GaZn2), O 132 (GaZn2), O 83 (Ga2Zn), O 154 (InGaZn), O 107 (GaZn3), O 81 (GaZn2), O 141 (InGaZn), O 115 (InZn3), O 102 (In2Zn), O 148 (In2Zn2), O 124 (In2Ga), O 116 (In3Zn)"}, "limiting_steps": [{"step": "the proton turns on its O", "top": "a saddle", "sites": ["GaZn2"], "H_moves_Å": 2.49, "film's_change": {"furthest_move": "O by 0.94 Å", "move_over_0.5_Å": "1 O and 1 Zn", "bonds_made": "1 Zn–O"}, "hydrogen": [{"nearest_O_Å": 0.964, "next_O_Å": 2.31, "between_those_O_Å": 3.17, "nearest_O's_metals": "Ga at 1.84 Å (4 O), Zn at 1.94 Å (4 O)", "Bader_charge_e": 0.58}], "atoms_within_3.5_Å_of_the_moving_H_xyz": "H 0.00 0.00 0.00; O -0.76 -0.51 -0.31; Zn 1.99 0.22 0.83; O 1.42 1.80 -0.32; Ga -2.27 0.40 0.20; O 0.83 -0.39 2.17; Zn -0.39 -1.69 -1.80; O -2.08 2.20 0.41; O -0.65 1.68 -2.64; Ga 0.42 2.73 -1.61; O 1.15 -0.88 -2.88; O 3.32 -0.69 -0.37; O -2.95 -0.48 1.67", "imaginary_wavenumber_cm⁻¹": 487, "over_the_lowest_site_eV": {"r²SCAN": 1.05, "HSE06": 1.09, "DD-PBE0": 1.11, "HISS": 1.19, "HSE06, relaxed": 1.09}, "prefactor_from_r²SCAN's_lowest_site_THz": {"100 °C": 85.0, "200 °C": 74.0, "300 °C": 70.0, "400 °C": 68.0}, "share_of_the_network's_resistance_in_r²SCAN": {"100 °C": "16%", "400 °C": "7%"}}, {"step": "the proton moves to another O", "top": "a saddle", "sites": ["InZn3", "In2Zn"], "H_moves_Å": 1.94, "film's_change": {"furthest_move": "O by 0.48 Å", "bonds_made": "1 In–O"}, "hydrogen": [{"nearest_O_Å": 1.151, "next_O_Å": 1.39, "between_those_O_Å": 2.53, "nearest_O's_metals": "Zn at 2.07 Å (5 O), In at 2.11 Å (4 O), In at 2.18 Å (5 O)", "Bader_charge_e": 0.61}], "atoms_within_3.5_Å_of_the_moving_H_xyz": "H 0.00 0.00 0.00; O 0.82 0.20 0.78; O -0.94 0.03 -1.02; In 1.84 1.12 -0.83; In -0.57 0.34 2.46; O -1.76 -1.16 1.46; Zn -2.60 0.30 0.35; O -1.65 1.74 1.33; Zn -0.46 -1.29 -2.43; O 2.37 -0.77 -1.54; Zn -1.43 -2.56 0.11; O 0.58 2.55 -1.64; In -1.58 2.00 -1.77; Zn 2.51 -0.30 1.87; O -0.11 -2.95 -1.38", "imaginary_wavenumber_cm⁻¹": 788, "over_the_lowest_site_eV": {"r²SCAN": 1.1, "HSE06": 1.22, "DD-PBE0": 1.26, "HISS": 1.51, "HSE06, relaxed": 1.21}, "prefactor_from_r²SCAN's_lowest_site_THz": {"100 °C": 7200.0, "200 °C": 2300.0, "300 °C": 1200.0, "400 °C": 740.0}, "share_of_the_network's_resistance_in_r²SCAN": {"100 °C": "10%", "400 °C": "8%"}}, {"step": "the proton moves to another O", "top": "a saddle", "sites": ["GaZn3", "GaZn3"], "H_moves_Å": 3.16, "film's_change": {"furthest_move": "Zn by 0.89 Å", "move_over_0.5_Å": "1 Zn and 1 O", "bonds_broken": "1 Zn–O", "bonds_made": "2 Zn–O"}, "hydrogen": [{"nearest_O_Å": 1.172, "next_O_Å": 1.28, "between_those_O_Å": 2.45, "nearest_O's_metals": "Ga at 1.92 Å (4 O), Zn at 1.96 Å (4 O), Zn at 2.02 Å (4 O)", "Bader_charge_e": 0.62}], "atoms_within_3.5_Å_of_the_moving_H_xyz": "H 0.00 0.00 0.00; O -0.75 -0.90 -0.01; O 0.73 1.04 0.16; Zn -1.82 0.39 1.00; Zn 1.87 -0.23 -1.09; Zn 0.37 -1.99 1.27; O -1.76 1.71 -0.57; O 1.99 -1.55 0.28; O 0.66 0.34 -2.51; Ga -0.17 2.60 -0.25; In -1.54 0.72 -2.40; Ga -1.64 -2.18 -1.13; Zn 2.40 1.54 0.95; O -1.23 1.70 2.23; O 0.12 -0.91 2.97", "imaginary_wavenumber_cm⁻¹": 846, "over_the_lowest_site_eV": {"r²SCAN": 1.26, "HSE06": 1.32, "DD-PBE0": 1.35, "HISS": 1.49, "HSE06, relaxed": 1.31}, "prefactor_from_r²SCAN's_lowest_site_THz": {"100 °C": 6200.0, "200 °C": 2100.0, "300 °C": 1100.0, "400 °C": 750.0}, "share_of_the_network's_resistance_in_r²SCAN": {"100 °C": "2%", "400 °C": "5%"}}, {"step": "the proton moves to another O", "top": "a saddle", "sites": ["InGaZn", "Ga2Zn"], "H_moves_Å": 1.45, "film's_change": {"furthest_move": "Ga by 0.79 Å", "move_over_0.5_Å": "1 Ga", "bonds_broken": "1 Ga–O", "bonds_made": "1 Ga–O"}, "hydrogen": [{"nearest_O_Å": 1.155, "next_O_Å": 1.32, "between_those_O_Å": 2.47, "nearest_O's_metals": "Ga at 1.97 Å (4 O), Ga at 1.97 Å (4 O), Zn at 2.03 Å (4 O)", "Bader_charge_e": 0.61}], "atoms_within_3.5_Å_of_the_moving_H_xyz": "H 0.00 0.00 0.00; O -1.00 0.43 -0.39; O 1.18 -0.28 0.53; Ga 0.06 1.41 -1.73; Ga 0.18 -1.23 1.90; Ga -1.60 1.26 1.28; O -0.84 -2.24 0.78; Zn 1.84 1.52 0.99; O -0.52 0.39 2.51; O 1.22 0.16 -2.36; O 0.99 2.48 -0.55; Zn -2.38 -0.88 -1.11; In 2.27 -1.23 -1.10; Zn 0.04 -3.40 -0.53; Zn 0.20 -1.32 -3.21", "imaginary_wavenumber_cm⁻¹": 601, "over_the_lowest_site_eV": {"r²SCAN": 1.05, "HSE06": 1.13, "DD-PBE0": 1.16, "HISS": 1.31, "HSE06, relaxed": 1.12}, "prefactor_from_r²SCAN's_lowest_site_THz": {"100 °C": 600.0, "200 °C": 250.0, "300 °C": 150.0, "400 °C": 110.0}, "share_of_the_network's_resistance_in_r²SCAN": {"100 °C": "4%", "400 °C": "4%"}, "sets_the_barrier_in": ["HISS"]}, {"step": "the proton moves to another O", "top": "a saddle", "sites": ["In2Ga", "In3Zn"], "H_moves_Å": 2.34, "film's_change": {"furthest_move": "In by 1.43 Å", "move_over_0.5_Å": "1 In, 2 O and 1 Zn", "bonds_broken": "3 In–O and 1 Zn–O", "bonds_made": "3 In–O"}, "hydrogen": [{"nearest_O_Å": 1.186, "next_O_Å": 1.22, "between_those_O_Å": 2.37, "nearest_O's_metals": "Ga at 1.84 Å (4 O), In at 2.11 Å (5 O)", "Bader_charge_e": 0.62}], "atoms_within_3.5_Å_of_the_moving_H_xyz": "H 0.00 0.00 0.00; O 1.18 0.09 0.00; O -1.13 -0.35 0.30; In 1.02 0.89 1.95; In -0.80 -1.81 -1.37; O -0.18 -0.43 -2.66; In -1.01 -1.96 1.78; Ga 2.70 0.48 -0.97; O 0.27 2.72 1.13; Zn -2.91 0.57 0.59; Zn 0.48 2.92 -0.80; O -1.24 2.43 -1.55; O -0.50 -0.32 3.13; Zn -1.15 1.16 -2.94; O -1.37 -3.19 0.02", "imaginary_wavenumber_cm⁻¹": 702, "over_the_lowest_site_eV": {"r²SCAN": 1.07, "HSE06": 1.14, "DD-PBE0": 1.16, "HISS": 1.29, "HSE06, relaxed": 1.13}, "prefactor_from_r²SCAN's_lowest_site_THz": {"100 °C": 860.0, "200 °C": 330.0, "300 °C": 190.0, "400 °C": 130.0}, "share_of_the_network's_resistance_in_r²SCAN": {"100 °C": "3%", "400 °C": "4%"}, "sets_the_barrier_in": ["r²SCAN", "HSE06", "DD-PBE0", "HSE06, relaxed"]}], "long-range_barrier_eV": {"r²SCAN": 1.07, "HSE06": 1.14, "DD-PBE0": 1.16, "HISS": 1.31, "HSE06, relaxed": 1.14}, "its_range_across_methods": {"eV": 0.24, "percent_of_their_mean": 21}, "that_barrier_plus_the_lowest_site's_formation_energy_eV": {"r²SCAN": -0.01, "HSE06": 0.23, "DD-PBE0": 0.62, "HISS": 0.66, "HSE06, relaxed": 0.26}, "level_(+1/−1)_between_the_lowest_forms,_with_H⁻_alone_at_−1,_from_the_conduction_edge_eV": {"r²SCAN": 1.02, "HSE06": 0.85, "DD-PBE0": 0.47, "HISS": 0.52, "HSE06, relaxed": 0.82}, "that_level_with_the_lower_of_H⁻_and_a_hydroxyl_beside_two_trapped_electrons_eV": {"r²SCAN": 0.66, "HSE06": 0.46, "DD-PBE0": 0.1, "HISS": 0.25, "HSE06, relaxed": 0.43}, "methods_agree_on_that_one's_sign": true, "note_on_it": "In r²SCAN it rests on a shallow trap, whose electrons the band may take in a larger cell.", "diffusivity": {"100 °C": {"log10_of_D_in_cm²/s": {"r²SCAN": -14.9, "HSE06": -15.4, "DD-PBE0": -15.6, "HISS": -17.3, "HSE06, relaxed": -15.4}, "range_in_decades": 2.3, "log10_of_D_at_the_edge": "the same", "proton's_over_deuteron's_in_r²SCAN": 2.2}, "200 °C": {"log10_of_D_in_cm²/s": {"r²SCAN": -12.1, "HSE06": -12.5, "DD-PBE0": -12.6, "HISS": -13.8, "HSE06, relaxed": -12.5}, "range_in_decades": 1.7, "log10_of_D_at_the_edge": "the same", "proton's_over_deuteron's_in_r²SCAN": 1.8}, "300 °C": {"log10_of_D_in_cm²/s": {"r²SCAN": -10.3, "HSE06": -10.5, "HISS": -11.5, "HSE06, relaxed": -10.6}, "range_in_decades": 1.2, "log10_of_D_at_the_edge": "the same", "proton's_over_deuteron's_in_r²SCAN": 1.6}, "400 °C": {"log10_of_D_in_cm²/s": {"r²SCAN": -9.0, "HSE06": -9.2, "DD-PBE0": -9.3, "HISS": -9.9, "HSE06, relaxed": -9.2}, "range_in_decades": 0.9, "log10_of_D_at_the_edge": "the same", "proton's_over_deuteron's_in_r²SCAN": 1.5}}, "Arrhenius_fit_of_D": {"activation_energy_eV": {"r²SCAN": 0.99, "HSE06": 1.03, "DD-PBE0": 1.05, "HISS": 1.22, "HSE06, relaxed": 1.03}, "log10_of_D0_in_cm²/s": {"r²SCAN": -1.6, "HSE06": -1.5, "DD-PBE0": -1.4, "HISS": -0.8, "HSE06, relaxed": -1.5}}, "notes": ["The defect was undone at 50 minima of charge +1, and the film gained under 0.05 eV at each.", "At 3 of the converged sites and tops the run in relaxed HSE06 failed or moved away, so the HSE06 single point stands in, plus the others' mean change on relaxing."], "run_times": ["rough r²SCAN relaxations of a search, in our DFT code, 15 runs (156 atoms): 23 to 128 s each on 8 vCPUs (AMD EPYC, Intel Xeon).", "rough r²SCAN searches for saddles, from guesses or nudged elastic bands, with their descents, in our DFT code, 116 runs (157 atoms): 28 to 149 s each on one H200.", "rough r²SCAN relaxations of a search, in our DFT code, 41 runs (156 atoms): 7 to 20 s each on one H200.", "rough r²SCAN searches for saddles, from guesses or nudged elastic bands, with their descents, in our DFT code, 4 runs (157 atoms): 54 to 84 s each on one H100.", "rough r²SCAN searches for saddles, from guesses or nudged elastic bands, with their descents, in our DFT code, 20 runs (157 atoms): 92 to 541 s each on 8 vCPUs (AMD EPYC, Intel Xeon).", "r²SCAN relaxation and single point, in our DFT code, 5 runs (157 atoms): 13 to 17 s each on one H200.", "single points in HSE06, DD-PBE0, HISS, with the search for lower states, in our DFT code, 13 runs (157 atoms): 36 to 64 s each on one H200.", "HSE06 relaxation and single point, in our DFT code, 5 runs (157 atoms): 19 to 25 s each on one H200.", "the whole cell's rough r²SCAN force constants, by finite differences, in our DFT code, 12 runs (157 atoms): 105 to 158 s each on one H200.", "the whole cell's rough r²SCAN force constants, by finite differences, in our DFT code, 9 runs (157 atoms): 123 to 180 s each on one H100.", "r²SCAN saddle search and single point, in our DFT code, 9 runs (157 atoms): 12 to 21 s each on one H200.", "HSE06 saddle search and single point, in our DFT code, 7 runs (157 atoms): 25 to 60 s each on one H200.", "HSE06 saddle search and single point, in our DFT code, 6 runs (157 atoms): 25 to 39 s each on one H100.", "single points in HSE06, DD-PBE0, HISS, with the search for lower states, in our DFT code, 8 runs (157 atoms): 36 to 54 s each on one H100.", "the molecule H₂ in each method, in our DFT code (2 atoms): 51 s on one H200.", "r²SCAN saddle search and single point, in our DFT code, 7 runs (157 atoms): 226 to 853 s each on 8 vCPUs (Intel Xeon)."]}